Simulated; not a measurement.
{"formula": "KI", "space_group": "Fm-3m", "property": "the elastic constants, and the bulk, shear and Young's moduli", "method": {"name": "small strains, starting from the crystal as relaxed in rVV10", "program": "VASP 6.6.1", "run_in": "rVV10", "as_run": ["VASP strained the relaxed crystal, in rVV10."], "in_general": "The cell is strained slightly along each independent direction, its atoms are relaxed, and the elastic constants are read from the stresses, in the ground state's own method and magnetic order. The moduli are Hill's means for a dense polycrystal at 0 K. They say how a perfect crystal gives at first, and nothing of when it yields or breaks. Our DFT code, VASP or ABINIT gives the forces and stresses, and our own scripts fit the constants to them. Outside our DFT code they also relax the atoms, and they correct VASP's stress for its cutoff."}, "notes": ["VASP strained the relaxed crystal, in rVV10."], "caution": "Some of these results are doubtful; see the notes after them.", "values": {"bulk_modulus_in_GPa": 14, "shear_modulus_in_GPa": 7, "Young's_modulus_in_GPa": 18}, "structure": {"cell": {"a": 7.011}, "sites": [["K", "4a", 0, 0, 0], ["I", "4b", 0.5, 0.5, 0.5]], "relaxed_in": "rVV10", "starting_structure": "a measured one from the Crystallography Open Database"}, "notes_on_the_results": {"notes": ["Elastic constants in GPa (atoms relaxed under strains of about 1%): C₁₁ = 36.4, C₁₂ = 3.4, C₄₄ = 3.4.", "A polycrystal, by Hill's mean: bulk modulus 14.4 GPa, shear modulus 6.8 GPa, Young's modulus 17.7 GPa, Poisson's ratio 0.30. The crystal is so anisotropic that the mean is only a rough guide, since Reuss's and Voigt's bounds put the shear modulus between 5.0 and 8.7 GPa."]}, "run_times": {"this_calculation": ["The learned potential PET-OMat, finite-difference Hessian to precondition DFT's relaxation, 2 runs (2 atoms): 1 s each on 4 vCPUs (AMD EPYC).", "VASP, rVV10 relaxation in a fixed cell for the elastic constants, 2 runs (2 atoms, 6×6×6 k-mesh, 1 step): 17 to 19 s each on 16 vCPUs (AMD EPYC).", "Together these used 9.7 vCPU-minutes."]}}